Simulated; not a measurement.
{"formula": "TlCuAsO4", "space_group": "C2/c", "property": "phonon spectrum", "method": {"name": "harmonic phonons by finite displacements in r²SCAN", "program": "The DFT code for the forces and phonopy 4.13 for the interpolation, with our own scripts for the force constants and sums", "known_error": "In our tests of r²SCAN on magnetic insulators, mostly with a U, the highest optical frequency at Γ, without any longitudinal shift, was typically 1% from the measured one and at worst 35% (17 crystals), and the entropy, which lacks the spins' part, up to 22% too low (4)."}, "notes": ["The force constants are from frozen waves at 6 distinct wavevectors, on a superlattice that is at least 9 Å across.", "The LO–TO splitting is from Born charges and ε∞ found by perturbation theory with PBEsol+U, on the crystal as relaxed in PBEsol+U, with a U of 7 eV on Cu, so the longitudinal modes and the highest frequency are less sure than the rest.", "The optical frequencies at Γ are without the shift of the longitudinal modes.", "The sums over the modes are given whether or not the crystal survives to each temperature, and leave out anharmonicity, thermal expansion and the spins' part.", "An instability between the calculated wavevectors could be missed, as could a weak one to a uniform strain.", "The Debye temperature is that of a Debye spectrum with the same mean frequency, and can lie far from the usual one, which rests on the sound waves.", "The dispersion's lines are in the reciprocal axes of the conventional cell, and run from Γ up to the wave that doubles the primitive cell. A point with * is interpolated, which is least sure for the lowest branches, and can make a real mode imaginary. At ζ = 0 the longitudinal modes have their shift for that direction. On a superlattice under 10 Å across, a low mode with * can be off by half or more, as one was in our test of HfVGe. Here the interpolation may well make the lowest modes too soft.", "Wavevectors q are in the reciprocal axes of the conventional cell.", "The vibrations are calculated without spin–orbit coupling, which can shift them with such heavy atoms.", "The remaining notes are on the crystal's structure and ground state.", "r²SCAN can choose the wrong magnetic order, or give one to a crystal that really has none."], "caution": "Some of these results are doubtful; see the notes after them.", "structure": {"cell": {"a": 6.904, "b": 7.112, "c": 18.327, "beta": 93.1}, "sites": [["Tl", "8f", -0.0004, 0.2029, 0.0624], ["Cu", "8f", 0.249, 0.0768, 0.7496], ["As", "8f", 0.0227, 0.3266, 0.8543], ["O", "8f", 0.1087, 0.1271, 0.6592], ["O", "8f", 0.1088, 0.473, 0.1602], ["O", "8f", 0.131, 0.3323, 0.9374], ["O", "8f", 0.1949, 0.3266, 0.7881]], "relaxed_in": "r²SCAN", "starting_structure": "a calculated one from the Materials Project"}, "values": {"has_imaginary_modes": null, "highest_frequency_cm-1": 890, "optical_frequencies_at_gamma_cm-1": [22, 24, 33, 37, 39, 40, 46, 52, 57, 58, 60, 62, 62, 76, 86, 103, 103, 108, 108, 116, 118, 138, 139, 151, 157, 162, 162, 186, 188, 192, 192, 226, 228, 232, 234, 243, 247, 258, 259, 270, 271, 278, 281, 294, 294, 297, 298, 309, 311, 364, 367, 380, 381, 428, 428, 496, 496, 503, 503, 509, 525, 525, 542, 567, 567, 700, 702, 702, 708, 791, 791, 794, 800, 802, 802, 807, 810, 852, 878, 878, 884], "highest_longitudinal_frequency_at_gamma_cm-1": 889, "frequencies_at_zone_boundary_cm-1": {"q = (0, 0, 1/2)": [10, 10, 16, 16, 27, 27, 38, 38, 44, 44, 53, 53, 59, 59, 65, 65, 90, 90, 103, 103, 107, 107, 117, 117, 138, 138, 155, 155, 162, 162, 187, 187, 192, 192, 227, 227, 233, 233, 245, 245, 258, 258, 273, 273, 280, 280, 294, 294, 297, 297, 311, 311, 365, 365, 381, 381, 428, 428, 496, 496, 503, 503, 525, 525, 542, 542, 567, 567, 702, 702, 708, 708, 791, 791, 800, 800, 802, 802, 810, 810, 878, 878, 884, 884], "q = (1, 0, 0)": [27, 31, 34, 34, 36, 37, 42, 44, 45, 50, 52, 59, 63, 67, 94, 96, 102, 103, 107, 107, 113, 114, 126, 130, 133, 134, 162, 162, 167, 169, 188, 189, 189, 190, 205, 206, 217, 227, 228, 229, 235, 236, 256, 257, 266, 279, 295, 297, 308, 309, 342, 343, 354, 356, 393, 394, 445, 445, 461, 469, 506, 506, 515, 520, 545, 545, 571, 571, 699, 700, 727, 727, 794, 794, 802, 804, 818, 819, 819, 819, 850, 854, 862, 863], "q = (1, 0, 1/2)": [28, 28, 36, 36, 37, 37, 42, 42, 46, 46, 56, 56, 66, 66, 95, 95, 102, 102, 108, 108, 112, 112, 128, 128, 134, 134, 162, 162, 168, 168, 189, 189, 190, 190, 205, 205, 221, 221, 228, 228, 236, 236, 257, 257, 273, 273, 296, 296, 308, 308, 342, 342, 356, 356, 394, 394, 445, 445, 465, 465, 506, 506, 518, 518, 545, 545, 571, 571, 700, 700, 727, 727, 794, 794, 803, 803, 818, 818, 819, 819, 852, 852, 863, 863], "q = (1/2, 1/2, 1/2)": [30, 31, 32, 37, 39, 41, 41, 47, 51, 52, 54, 58, 62, 64, 78, 79, 84, 89, 108, 109, 114, 115, 121, 125, 149, 152, 156, 158, 161, 162, 166, 170, 190, 194, 201, 201, 225, 225, 248, 253, 258, 259, 266, 269, 273, 273, 284, 287, 301, 304, 323, 326, 367, 375, 376, 383, 458, 460, 463, 466, 505, 507, 515, 518, 557, 558, 559, 559, 697, 697, 710, 711, 792, 792, 800, 803, 806, 808, 824, 824, 851, 859, 868, 871], "q = (1/2, 1/2, 0)": [30, 31, 33, 37, 38, 40, 42, 47, 49, 53, 55, 57, 61, 66, 77, 78, 84, 90, 108, 109, 114, 116, 120, 124, 150, 150, 157, 158, 161, 162, 165, 170, 192, 193, 199, 202, 224, 226, 251, 252, 258, 259, 267, 268, 273, 273, 285, 286, 302, 303, 323, 325, 369, 371, 380, 382, 459, 461, 461, 466, 505, 508, 516, 517, 557, 558, 559, 559, 697, 697, 710, 711, 792, 792, 800, 802, 806, 808, 824, 824, 854, 855, 870, 870]}, "dispersion_cm-1": {"(ζ, 0, 0)": {"ζ = 0": [0, 0, 0, 22, 24, 34, 37, 39, 40, 46, 53, 57, 58, 62, 62, 63, 81, 86, 103, 103, 108, 108, 116, 118, 138, 139, 152, 157, 162, 164, 186, 188, 192, 192, 226, 229, 232, 234, 243, 247, 259, 259, 270, 278, 281, 294, 295, 295, 297, 298, 311, 313, 364, 367, 380, 406, 428, 429, 496, 496, 503, 503, 511, 525, 525, 542, 567, 567, 702, 702, 708, 718, 791, 791, 800, 802, 802, 803, 810, 816, 866, 878, 878, 884], "ζ = 1/2*": [26, 27, 28, 33, 34, 36, 39, 44, 48, 52, 52, 54, 65, 66, 66, 68, 89, 94, 107, 108, 112, 115, 116, 116, 122, 125, 155, 159, 178, 179, 182, 184, 188, 189, 209, 212, 217, 222, 233, 235, 260, 262, 270, 270, 275, 280, 288, 296, 296, 297, 330, 335, 370, 378, 388, 401, 436, 437, 478, 485, 505, 505, 518, 521, 535, 535, 568, 568, 696, 698, 715, 720, 792, 793, 797, 799, 810, 811, 813, 815, 855, 860, 869, 875], "ζ = 1": [27, 31, 34, 34, 36, 37, 42, 44, 45, 50, 52, 59, 63, 67, 94, 96, 102, 103, 107, 107, 113, 114, 126, 130, 133, 134, 162, 162, 167, 169, 188, 189, 189, 190, 205, 206, 217, 227, 228, 229, 235, 236, 256, 257, 266, 279, 295, 297, 308, 309, 342, 343, 354, 356, 393, 394, 445, 445, 461, 469, 506, 506, 515, 520, 545, 545, 571, 571, 699, 700, 727, 727, 794, 794, 802, 804, 818, 819, 819, 819, 850, 854, 862, 863]}, "(0, ζ, 0)": {"ζ = 0": [0, 0, 0, 22, 24, 33, 37, 39, 40, 46, 57, 58, 60, 61, 62, 66, 76, 86, 103, 103, 108, 108, 116, 118, 139, 140, 151, 157, 161, 161, 187, 188, 192, 193, 226, 228, 232, 236, 243, 258, 259, 261, 270, 271, 278, 281, 294, 295, 297, 298, 309, 311, 364, 367, 380, 381, 428, 428, 496, 496, 503, 506, 509, 525, 525, 542, 567, 601, 700, 702, 702, 708, 791, 794, 798, 800, 802, 807, 810, 829, 852, 878, 878, 884], "ζ = 1/2*": [22, 31, 33, 38, 38, 41, 42, 46, 47, 56, 58, 59, 61, 67, 79, 83, 98, 101, 106, 108, 110, 111, 113, 114, 155, 156, 158, 158, 160, 164, 174, 178, 185, 189, 211, 213, 219, 220, 242, 247, 257, 259, 265, 269, 274, 285, 292, 294, 297, 298, 319, 320, 360, 362, 377, 379, 448, 452, 467, 475, 505, 509, 512, 515, 551, 554, 572, 575, 700, 701, 713, 715, 795, 795, 798, 801, 815, 816, 818, 824, 851, 862, 866, 869], "ζ = 1": [27, 31, 34, 34, 36, 37, 42, 44, 45, 50, 52, 59, 63, 67, 94, 96, 102, 103, 107, 107, 113, 114, 126, 130, 133, 134, 162, 162, 167, 169, 188, 189, 189, 190, 205, 206, 217, 227, 228, 229, 235, 236, 256, 257, 266, 279, 295, 297, 308, 309, 342, 343, 354, 356, 393, 394, 445, 445, 461, 469, 506, 506, 515, 520, 545, 545, 571, 571, 699, 700, 727, 727, 794, 794, 802, 804, 818, 819, 819, 819, 850, 854, 862, 863]}, "(0, 0, ζ)": {"ζ = 0": [0, 0, 0, 22, 24, 34, 37, 39, 40, 46, 53, 57, 58, 62, 62, 64, 86, 92, 103, 103, 108, 108, 116, 118, 138, 139, 153, 157, 162, 163, 186, 188, 192, 192, 226, 228, 232, 234, 243, 247, 258, 259, 270, 276, 279, 281, 294, 295, 297, 298, 311, 311, 364, 367, 380, 381, 428, 428, 496, 496, 503, 503, 525, 525, 539, 542, 567, 567, 702, 702, 708, 708, 791, 791, 800, 800, 802, 802, 810, 810, 878, 878, 882, 884], "ζ = 1/4*": [5, 8, 10, 22, 22, 34, 36, 39, 40, 48, 50, 56, 57, 61, 63, 65, 87, 91, 103, 103, 107, 107, 117, 118, 138, 139, 153, 157, 162, 163, 187, 188, 192, 192, 226, 228, 232, 233, 244, 246, 258, 259, 271, 275, 279, 280, 294, 294, 297, 297, 311, 311, 365, 366, 380, 381, 428, 428, 496, 496, 503, 503, 525, 525, 540, 542, 567, 567, 702, 702, 708, 708, 791, 791, 800, 800, 802, 802, 810, 810, 878, 878, 883, 885], "ζ = 1/2": [10, 10, 16, 16, 27, 27, 38, 38, 44, 44, 53, 53, 59, 59, 65, 65, 90, 90, 103, 103, 107, 107, 117, 117, 138, 138, 155, 155, 162, 162, 187, 187, 192, 192, 227, 227, 233, 233, 245, 245, 258, 258, 273, 273, 280, 280, 294, 294, 297, 297, 311, 311, 365, 365, 381, 381, 428, 428, 496, 496, 503, 503, 525, 525, 542, 542, 567, 567, 702, 702, 708, 708, 791, 791, 800, 800, 802, 802, 810, 810, 878, 878, 884, 884]}}, "density_of_states": {"bin_width_cm-1": 50, "percent_of_modes": [11, 10, 10, 10, 7, 11, 4, 5, 2, 3, 6, 3, 0, 2, 3, 3, 6, 5]}, "mean_frequency_cm-1": 338, "mean_frequency_by_element_cm-1": {"Tl": 49, "Cu": 215, "As": 317, "O": 447}, "debye_temperature_of_the_mean_frequency_K": 649, "widest_gap_cm-1": 95, "branch_groups": [{"branches": 52, "range_cm-1": [0, 344], "kinetic_energy_percent": {"O": 40, "Tl": 23, "Cu": 21, "As": 16}}, {"branches": 4, "range_cm-1": [354, 407], "kinetic_energy_percent": {"O": 73, "As": 21}}, {"branches": 12, "range_cm-1": [428, 601], "kinetic_energy_percent": {"O": 86}}, {"branches": 4, "range_cm-1": [696, 738], "kinetic_energy_percent": {"O": 86, "As": 14}}, {"branches": 8, "range_cm-1": [791, 829], "kinetic_energy_percent": {"O": 88, "As": 12}}, {"branches": 4, "range_cm-1": [850, 890], "kinetic_energy_percent": {"O": 82, "As": 18}}], "zero_point_energy_meV_per_atom": 62.9, "vibrational_free_energy_meV_per_atom": {"50 K": 62, "100 K": 58, "200 K": 43, "298 K": 19, "600 K": -89, "1000 K": -287}, "vibrational_entropy_J_per_K_mol_atoms": {"50 K": 4.6, "100 K": 10.2, "200 K": 19.4, "298 K": 26.4, "600 K": 41.4, "1000 K": 53.5}, "isochoric_heat_capacity_J_per_K_mol_atoms": {"50 K": 5.9, "100 K": 10.5, "200 K": 16.1, "298 K": 19.2, "600 K": 23.0, "1000 K": 24.2}, "isochoric_specific_heat_at_298_K_J_per_g_K": 0.331, "mean_on_site_force_constant_N_per_m": {"Tl": 38, "Cu": 236, "As": 734, "O": 251}, "rms_displacement_along_one_axis_at_298_K_Å": null, "rms_displacement_along_one_axis_at_0_K_Å": null, "rms_displacement_by_axis_at_298_K_Å": null}, "ground_state": {"method": "r²SCAN", "program": "dft", "energy_above_hull_meV_per_atom": 0, "magnetic_order": "antiferromagnetic"}, "notes_on_the_results": {"notes": ["No mode is imaginary at the wavevectors that were calculated. Between them the interpolation dips to 12i cm⁻¹ in a few modes, which is probably its own error. Calculated directly at q = (0, 1/4, 0), where it gave 12i, the lowest mode is 14 cm⁻¹.", "The mode of 10 cm⁻¹ at q = (0, 0, 1/2) is within the calculation's noise of zero, and so might be imaginary.", "The zone's boundary is listed only where a wave doubles the cell. The softest mode there has 45% of its kinetic energy on Tl, 20% on As, 18% on O and 17% on Cu.", "The displacements are unsettled and may be far off, and the sums at 50 to 200 K are less sure than the rest, since they rest on the longest waves, which the interpolation makes too soft.", "The forces are those of its calculated antiferromagnetic order at 0 K.", "The remaining notes are on the crystal's structure and ground state.", "Without a U, the gap in r²SCAN of a compound with moments on an open d shell can be several times too narrow."]}, "run_times": {"this_property": ["r²SCAN single point, 193 runs (spin-polarised): from 49 s (28 atoms, 120 k-points) to 11 min (56 atoms, 60 k-points) on 16 vCPUs, summing to 10 h.", "r²SCAN single point, 21 runs (224 atoms, 8 k-points, spin-polarised): 6.5 to 13 min each on 32 vCPUs (Intel Xeon), summing to 2.8 h.", "PBEsol+U single point, 2 runs (28 atoms, 24 k-points, spin-polarised): 66 to 70 s each on 4 vCPUs (Intel Xeon).", "PBEsol+U search for the lowest filling of the orbitals (28 atoms, 9 k-points, spin-polarised, light settings): 76 s on 4 vCPUs (Intel Xeon).", "PBEsol+U relaxation, 2 runs (28 atoms, spin-polarised): 40 s (24 k-points, 9 steps) and 41 s (100 k-points, 2 steps) on 16 vCPUs (AMD EPYC).", "PBEsol+U single point with band energies, 3 runs (28 atoms, 100 k-points, spin-polarised): from 42 s (bands at 46 k-points) to 1.8 min (bands at 47 k-points) on 16 vCPUs, summing to 3.7 min.", "PBEsol+U DFPT permittivity and Born charges with their ground state (28 atoms, 32 k-points, further k-points of its own for the field's response, spin-polarised): 3.0 min on 16 vCPUs (Intel Xeon).", "phonopy, phonon spectrum and thermal properties from given force constants (28 atoms): 21 s on 4 vCPUs (Intel Xeon).", "phonopy, phonon density of states from given force constants (28 atoms): 5 s on 4 vCPUs (Intel Xeon).", "phonopy, phonon dispersion from given force constants (28 atoms): 2 s on 4 vCPUs (Intel Xeon).", "Together these used 253 vCPU-hours."]}}